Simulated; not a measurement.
{"formula": "Co6Ni3Ir", "space_group": "P2_1/m", "property": "relaxed structure and formation energy", "method": {"name": "r²SCAN", "program": "dft", "known_error": "On magnetic metals in our tests, it missed measured formation enthalpies by 0.08 eV per atom and volumes by 2% on average. Its competing phases and elements may have used any of our builds. Put on one zero, their energies agreed within 0.13 meV per atom in nine of ten, but about one magnetic run in fifty ended in another state."}, "notes": ["A learned potential took the relaxation's first steps, and DFT finished it. No distortion of lower symmetry was looked for, except any that an order of spins or orbitals brings, so the crystal may be unstable against one.", "The values with spin–orbit coupling rest on a further run, with no atom moved and the spins started along c. All the others leave it out.", "The hull is built from a list of measured and predicted phases of these elements, in the same method. Most of those were relaxed by a learned potential and then loosely by DFT, which in a few left the potential's cell as it was.", "In our tests the cohesive energies of 22 transition metals missed by 0.4 eV per atom on average, and a compound carries its elements' errors in proportion.", "The states at the Fermi level are averaged over about 0.1 eV.", "A label such as Co1 counts that element's sites, in the structure's order.", "The formation energy is relative to ferromagnetic fcc Co (lower in r²SCAN than its usual form), ferromagnetic fcc Ni and fcc Ir.", "Our list of phases has no other structure of this formula, so none was compared.", "r²SCAN puts the magnetic metals Cr, Fe and Co too low in energy beside many of their compounds, so one that has been made can seem unstable, most of all where that element is among its competing phases. In our tests, the formation energies of CoSb, Co₂P, Zr₂Co, HfCo₂, FeGe, FeSi and Cr₃Si lay about 0.1 to 0.2 eV per atom above measured ones, but those of Pt's alloys with Cr or Fe (CrPt₃, FePt, FePt₃ and Fe₃Pt) lay about as far below.", "The magnetic orders were compared without spin–orbit coupling, which is strong on Ir, and can change which is lowest.", "r²SCAN can give a metal moments that are too large, or that the real one lacks, and can choose the wrong order."], "values": {"formation_energy_eV_per_atom": -0.011, "energy_above_hull_meV_per_atom": 10, "cohesive_energy_eV_per_atom": 4.96, "band_gap_eV": 0.0, "states_at_fermi_level_per_eV_per_atom": 0.62, "unenhanced_sommerfeld_coefficient_mJ_per_K2_per_mol_of_atoms": 1.46, "density_g_per_cm3": 10.82, "volume_Å3_per_atom": 11.08, "magnetic_order": "ferromagnetic", "kind_of_order_is_decided_in_this_method": true, "net_moment_μB_per_formula_unit": 14.05, "formation_energy_with_spin_orbit_eV_per_atom": -0.012, "band_gap_with_spin_orbit_eV": 0.0, "states_at_fermi_level_with_spin_orbit_per_eV_per_atom": 0.62, "dimensions_of_bonding": 3, "is_polar": false, "nearest_neighbours_Å": {"Co–Ni": 2.44, "Ni–Ni": 2.44, "Co–Co": 2.46, "Ni–Ir": 2.52}, "neighbours": {"Co1": "8 Co at 2.46 to 2.58 Å, 1 Ni at 2.50 Å and 3 Ir (2 at 2.52 and 1 at 2.55 Å) [anticuboctahedron]", "Co2": "6 Co at 2.46 to 2.53 Å and 6 Ni (2 at 2.48, 3 at 2.49 and 1 at 2.51 Å) [anticuboctahedron]", "Co3": "7 Co at 2.46 to 2.53 Å, 4 Ni (2 at 2.48, 1 at 2.56 and 1 at 2.59 Å) and 1 Ir at 2.53 Å [anticuboctahedron]", "Co4": "5 Ni (1 at 2.44, 2 at 2.47 and 2 at 2.50 Å), 5 Co at 2.47 to 2.64 Å and 2 Ir at 2.52 Å [anticuboctahedron]", "Co5": "4 Ni (2 at 2.44 and 2 at 2.50 Å), 6 Co at 2.46 to 2.64 Å and 2 Ir at 2.52 Å [anticuboctahedron]", "Co6": "5 Ni at 2.45 to 2.53 Å, 6 Co (5 at 2.48 and 1 at 2.58 Å) and 1 Ir at 2.56 Å [anticuboctahedron]", "Ni1 and Ni3": "8 Co at 2.44 to 2.56 Å, 3 Ni at 2.44 to 2.50 Å and 1 Ir at 2.54 to 2.56 Å [anticuboctahedron]", "Ni2": "2 Ni at 2.44 and 2.50 Å, 9 Co at 2.44 to 2.59 Å and 1 Ir at 2.52 Å [anticuboctahedron]", "Ir": "3 Ni (1 at 2.52, 1 at 2.54 and 1 at 2.56 Å) and 9 Co at 2.52 to 2.56 Å [anticuboctahedron]"}, "lowest_mixture_of_other_formulas": [{"formula": "Co3Ni", "space_group": "P6_3/mmc", "share_of_atoms": 0.8, "formation_energy_eV_per_atom": -0.021, "structure_is_from": "the Materials Project"}, {"formula": "NiIr", "space_group": "I4_1/amd", "share_of_atoms": 0.2, "formation_energy_eV_per_atom": -0.021, "structure_is_from": "Alexandria"}], "energy_above_that_mixture_meV_per_atom": 10}, "structure": {"cell": {"a": 6.646, "b": 4.057, "c": 8.727, "beta": 109.65}, "sites": [["Co", "2e", 0.0054, 0.25, 0.415], ["Co", "2e", 0.1971, 0.25, 0.2184], ["Co", "2e", 0.4065, 0.25, 0.0237], ["Co", "2e", 0.5936, 0.25, 0.321], ["Co", "2e", 0.7992, 0.25, 0.1093], ["Co", "2e", 0.7964, 0.25, 0.6167], ["Ni", "2e", 0.4052, 0.25, 0.518], ["Ni", "2e", 0.6077, 0.25, 0.8164], ["Ni", "2e", 0.9977, 0.25, 0.9198], ["Ir", "2e", 0.2054, 0.25, 0.7203]], "relaxed_in": "r²SCAN", "before_relaxation": {"source": "a calculated one from the Alexandria database", "space_group": "P2_1/m", "cell": {"a": 6.685, "b": 4.091, "c": 8.783, "beta": 109.22}, "sites": [["Co", "2e", 0.0037, 0.25, 0.4155], ["Co", "2e", 0.1983, 0.25, 0.2177], ["Co", "2e", 0.4036, 0.25, 0.0212], ["Co", "2e", 0.5955, 0.25, 0.3191], ["Co", "2e", 0.7971, 0.25, 0.111], ["Co", "2e", 0.7966, 0.25, 0.6157], ["Ni", "2e", 0.4022, 0.25, 0.515], ["Ni", "2e", 0.6059, 0.25, 0.8166], ["Ni", "2e", 0.999, 0.25, 0.9195], ["Ir", "2e", 0.2022, 0.25, 0.7185]]}}, "run_times": {"relaxation_and_ground_state": ["The learned potential PET-OMat, first guess at the structure, which DFT may not use (20 atoms): 10 s on 4 vCPUs (AMD EPYC).", "r²SCAN single point (20 atoms, 50 k-points, spin-polarised): 31 s on 4 vCPUs (AMD EPYC).", "r²SCAN single point, 52 runs: from 17 s (20 atoms, 240 k-points, spin-polarised, light settings) to 2.5 min (40 atoms, 120 k-points, spin-polarised, light settings) on 16 vCPUs, summing to 44 min.", "r²SCAN relaxation, 4 runs (spin-polarised): from 90 s (20 atoms, 168 k-points, 6 steps) to 4.3 min (40 atoms, 96 k-points, 13 steps) on 16 vCPUs, summing to 10 min.", "r²SCAN single point with band energies, 2 runs (20 atoms, 384 k-points, bands at 153 k-points, spin-polarised): 50 to 81 s each on 16 vCPUs (AMD EPYC).", "r²SCAN single point with density of states (20 atoms, 96 k-points, 768-point k-mesh for the density of states, spin-polarised): 70 s on 16 vCPUs (Intel Xeon).", "r²SCAN+SOC single point with density of states (20 atoms, 96 k-points, 768-point k-mesh for the density of states): 5.3 min on 16 vCPUs (Intel Xeon).", "Together these used 17 vCPU-hours."]}}